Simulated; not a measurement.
{"formula": "Ti6CON", "space_group": "P4_2nm", "property": "orbital make-up of the electronic states", "method": {"name": "r²SCAN, with Löwdin's projections of the states", "program": "our DFT code", "known_error": "In our tests on 61 crystals, our DFT code and VASP agreed within 0.05 eV on a centre and 1 point on a share nine times in ten, but another choice of orbitals often changes a share by 10 to 60% of itself, and typically moves a centre by 0.1 eV, or by 0.3 for an early metal's d and 0.7 for a metal's p."}, "notes": ["Our DFT code projects the states on free atoms' orbitals, made orthogonal by Löwdin's method, and our own script averages over energy, so counts and shares are approximate.", "A shell's centre is the mean energy of the middle 80% of its filled states, over all its element's atoms, and its marks are the means around their 10% and 90% points. Its count includes its share of the bonds, so a formally empty shell has one too.", "What a shell has below the lowest energy that is counted, as in the 2s bands of N, O and F, is left out, so its count can be short.", "Energies are from the Fermi level, and states are counted down to −12 eV. A shell may have gaps between its marks, so its centre is a mean and needn't be a level. Weight in a distant band can pull a mark far out, and the centre too.", "Densities of states are of both spins, and are converged to about 5%, except beside narrow peaks and in dips. Those at the Fermi level are averaged over about 0.1 eV, so beside a steep edge they take in its tail.", "The rest of the states lies in shells that aren't named, such as most elements' outer s, or in no orbital, as between the atoms. Most metals' empty p shells aren't projected on, so their neighbours' counts and shares take in part of that weight."], "structure": {"cell": {"a": 4.961, "c": 9.137}, "sites": [["Ti", "4c", 0.2014, 0.2014, 0], ["Ti", "4c", 0.2051, 0.2051, 0.3296], ["Ti", "4c", 0.2053, 0.2053, 0.6613], ["C", "2a", 0, 0, 0.8294], ["O", "2a", 0, 0, 0.496], ["N", "2a", 0, 0, 0.1655]], "relaxed_in": "r²SCAN", "starting_structure": "a calculated one from the Alexandria database"}, "values": {"filled_shells": {"Ti 3d": {"electrons_per_atom": 2.8, "centre_eV": -1.99, "lower_mark_eV": -6.2, "upper_mark_eV": -0.4}, "C 2p": {"electrons_per_atom": 3.4, "centre_eV": -3.82, "lower_mark_eV": -4.8, "upper_mark_eV": -2.8}, "O 2p": {"electrons_per_atom": 4.9, "centre_eV": -7.71, "lower_mark_eV": -7.9, "upper_mark_eV": -6.5}, "N 2p": {"electrons_per_atom": 4.1, "centre_eV": -5.46, "lower_mark_eV": -5.9, "upper_mark_eV": -4.0}}, "states_at_the_fermi_level_per_eV_per_atom": 0.48, "mean_states_per_eV_per_atom_in_ranges_from_the_fermi_level": {"−1.5 to 0 eV": 0.77, "−0.3 to 0 eV": 0.42, "0 to 0.3 eV": 0.48, "0 to 1.5 eV": 0.7}, "shares_at_the_fermi_level_percent": {"Ti 3d": 91, "C 2p": 2, "N 2p": 1, "O 2p": 1, "the rest": 5}, "states_at_the_fermi_level_per_eV_per_atom_of_its_element": {"Ti 3d": 0.65, "C 2p": 0.066, "O 2p": 0.047, "N 2p": 0.047}}, "ground_state": {"method": "r²SCAN", "program": "our DFT code", "energy_above_hull_meV_per_atom": 8, "magnetic_order": "none"}, "notes_on_the_results": {"notes": ["Within 1.5 eV of the Fermi level the density of states, per eV and atom and averaged over about 0.1 eV, is highest (1.51) at −1.25 eV. It stays above half of that from −1.73 to −0.98 eV, which reaches beyond those 1.5 eV. Within 1.5 eV of the Fermi level it is lowest (0.40) at −0.15 eV."]}, "run_times": {"this_property": ["Our DFT code, r²SCAN single point with density of states (18 atoms, 196 k-points, 1,352-point k-mesh for the density of states): 35 s on 16 vCPUs (AMD EPYC)."]}}